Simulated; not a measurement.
{"formula": "CmZrO4", "space_group": "R-3m", "property": "magnetic ground state among collinear orders", "method": {"name": "r²SCAN", "program": "dft", "known_error": "On compounds of Ce, Yb and the actinides in our tests, it told rightly whether a magnet has a net moment or is an antiferromagnet in 29 of 41, and gave moments to 30 of 43 that have no magnetic order."}, "notes": ["The moments are spins alone, and a site's is that within a sphere whose radius is about 0.4 of its atom's shortest bond.", "A label such as O1 counts that element's sites, in the structure's order.", "The values with spin–orbit coupling rest on a further run, with no atom moved and the spins started along c. All the others leave it out.", "Nearly all the compounds of Cm from which the hull is built are copies of like elements' compounds, so a missing competing phase is likelier than usual.", "A partly filled 5f shell has several states in r²SCAN, and a calculation can end in one that is up to 0.1 eV per atom above the lowest, with another gap and another ranking of the magnetic orders.", "The moments on curium are the spins alone, without the orbital moment, which opposes the spin and is usually as large or larger. The real moments on curium, and their order, may be quite different, or they may vanish.", "r²SCAN puts the filled 5f levels of curium too high and the empty ones too low, so the real gap may be much wider than r²SCAN's, as it was by 1.5 to 2 eV in our tests of three dioxides."], "caution": "Some of these results are doubtful; see the notes after them.", "values": {"magnetic_order": "antiferromagnetic", "kind_of_order_is_decided_in_this_method": true, "net_moment_μB_per_formula_unit": 0.0, "site_moments_μB": {"Cm": [5.78, -5.78], "O1": [0.07, -0.07]}, "with_spin_orbit": {"sizes_of_spin_moments_μB": {"Cm": 5.55}}, "without_it_on_the_same_k_points": {"sizes_of_spin_moments_μB": {"Cm": 5.78}}, "list_of_orders": [{"order": "the ground state's order (spins opposed in 2/3 of the Cm–Cm pairs at 3.74 Å, 1/3 at 6.37 Å and 1/3 at 6.47 Å)", "energy_meV_per_magnetic_atom": -15.1}, {"order": "spins opposed in 2/3 of the Cm–Cm pairs at 3.74 Å, 2/3 at 6.37 Å and 2/3 at 6.47 Å", "energy_meV_per_magnetic_atom": -14.9}, {"order": "spins opposed in 2/3 of the Cm–Cm pairs at 3.74 Å, 1/3 at 6.37 Å and 2/3 at 6.47 Å", "energy_meV_per_magnetic_atom": -14.3}, {"order": "spins opposed in 2/3 of the Cm–Cm pairs at 3.74 Å, 2/3 at 6.37 Å and 1/3 at 6.47 Å", "energy_meV_per_magnetic_atom": -14.3}, {"order": "parallel spins", "energy_meV_per_magnetic_atom": 0}]}, "structure": {"cell": {"a": 3.735, "c": 17.934}, "sites": [["Cm", "3a", 0, 0, 0], ["Zr", "3b", 0, 0, 0.5], ["O", "6c", 0, 0, 0.13], ["O", "6c", 0, 0, 0.3802]], "relaxed_in": "r²SCAN", "starting_structure": "a guess, made by putting other elements into another crystal's structure, with its cell estimated from like compounds, by learned potentials and a fit to DFT's volumes"}, "ground_state": {"method": "r²SCAN", "program": "dft", "energy_above_hull_meV_per_atom": 55}, "notes_on_the_results": {"notes": ["By their coarse meshes of k-points, the list's energies can be several meV off.", "Spins are opposed in 2/3 of the Cm–Cm pairs at 3.74 Å. The spins form (110) layers 1.9 Å apart, two up and two down.", "This is the lowest state found from nine collinear starts. The list's distances and energies, per Cm, are from rougher runs with fewer k-points, on the structure relaxed from parallel spins. With the two compared states relaxed and with the full k-points, this state lies 16.0 meV per Cm below parallel spins. The list leaves out further states, from +7.6 up."]}}